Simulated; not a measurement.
{"formula": "CaAl2SiO6", "space_group": "Cc", "property": "point defect", "of": {"defect": "Si vacancy"}, "method": {"name": "HSE06 supercell at one k-point, with the atoms held where r²SCAN left them after a search in PBEsol, and corrected for its size", "program": "VASP 6.6.1, with our DFT code for the band gap and the permittivities, and pydefect 0.10.1 for the correction"}, "notes": ["Charges from +2 to −4 were calculated, in a supercell of 80 atoms whose images lie 9.6 Å apart. There, at one mean-value k-point, away from Γ, VASP relaxed 67 defect structures with PBEsol, and then, with r²SCAN, the best at each charge that the defect held. A relaxation stops, often at its first step in the second functional, once it is predicted to gain under 4 meV more in the first or 8 meV in the second, and that gain is counted. One that runs out of steps may have up to 50 meV left. The size correction (after Kumagai and Oba) uses a static permittivity of 8.5 to 9.5 by axis.", "Only the nearest neighbours are listed, so longer bonds may be left out.", "The remaining notes are on the crystal's structure and ground state.", "The gap in r²SCAN is typically 20 to 30% too narrow, by our tests."], "caution": "Some of these results are doubtful; see the notes after them.", "structure": {"cell": {"a": 9.631, "b": 8.631, "c": 5.268, "beta": 105.91}, "sites": [["Ca", "4a", 0, 0.1866, 0], ["Al", "4a", 0.0081, 0.4107, 0.5208], ["Al", "4a", 0.2972, 0.402, 0.9695], ["Si", "4a", 0.2223, 0.0963, 0.5418], ["O", "4a", 0.1065, 0.4266, 0.8833], ["O", "4a", 0.1402, 0.2576, 0.4626], ["O", "4a", 0.1626, 0.0111, 0.7714], ["O", "4a", 0.3737, 0.4742, 0.7329], ["O", "4a", 0.3719, 0.2226, 0.0802], ["O", "4a", 0.3973, 0.0898, 0.634]], "relaxed_in": "r²SCAN", "starting_structure": "a calculated one from the Materials Project"}, "values": {"host_band_gap_eV": 6.64, "stable_charges": [2, 1, -1, -3, -4], "further_charges_may_be_stable": true, "transition_levels": [{"charges": "+2/+1", "above_valence_band_eV": 0.0, "below_conduction_band_eV": 6.64}, {"charges": "+1/-1", "above_valence_band_eV": 2.02, "below_conduction_band_eV": 4.63}, {"charges": "-1/-3", "above_valence_band_eV": 2.86, "below_conduction_band_eV": 3.79}, {"charges": "-3/-4", "above_valence_band_eV": 3.87, "below_conduction_band_eV": 2.77}]}, "ground_state": {"method": "r²SCAN", "program": "our DFT code", "energy_above_hull_meV_per_atom": 56, "magnetic_order": "none"}, "notes_on_the_results": {"notes": ["VASP then ran HSE06 on seven of the defect's structures and on the perfect cell, with the atoms held. Those are the states that were stable in r²SCAN or might become so, and the hybrid hasn't tested any other charge. The valence-band top is the perfect cell's highest level, moved by r²SCAN's step from its k-point to the true top, and the gap of 6.6 eV is HSE06's by our DFT code.", "As the Fermi level rises through the gap, the defect's charge goes from +2 to +1, then −1, then −3, then −4. (+2/+1) lies 0.00 eV above the valence-band top and 6.64 eV below the conduction-band bottom. (+1/−1) lies 2.02 eV above the valence-band top and 4.63 eV below the conduction-band bottom. It takes more than one electron at once (negative U), and there the charge 0 lies 0.12 eV higher. (−1/−3) lies 2.86 eV above the valence-band top and 3.79 eV below the conduction-band bottom. It takes more than one electron at once, but there the charge −2 lies 0.01 eV higher, so near that a negative U isn't shown. (−3/−4) lies 3.87 eV above the valence-band top and 2.77 eV below the conduction-band bottom.", "Counting from the valence-band top, the study from r²SCAN's energies, in the same gap, has (+2/+1) at 0.59 eV; (+1/0) at 1.78 eV; (0/−1) at 2.24 eV; (−1/−2) at 2.64 eV; (−2/−3) at 3.01 eV; (−3/−4) at 3.96 eV.", "At a charge of −4, one Ca atom nearby moves 1.2 Å towards the site, and then has 5 O at 2.08 to 2.52 Å. At a charge of −3, with one unpaired electron and 86% of the atoms' spin on one O, its 4 nearest O (at first 1.60 to 1.66 Å away) move about 0.25 Å outwards. At a charge of −1, with one unpaired electron and 67% of the atoms' spin on one O, one O atom nearby moves 1.5 Å, and then has 1 O at 1.36 Å. At a charge of +1, with one unpaired electron and 85% of the atoms' spin on two O, one O atom nearby moves 1.6 Å, into the empty site, and then has 2 O at 1.34 to 1.43 Å. At a charge of +2, one O atom nearby moves 1.7 Å, into the empty site, and then has 2 O at 1.33 to 1.37 Å.", "At a charge of 0, HSE06 leaves a force of 2.0 eV/Å, net of any in the perfect cell, on an atom of a localised state that misses being stable by 0.12 eV, so that state might gain up to some tenths of an eV by relaxing.", "At a charge of −2 or above, the vacancy's holes can bond the anions around it in many ways. So further starting structures brought those anions together, or moved one towards the empty site. The most promising new structures, if any, were also relaxed in r²SCAN, and count where it finds them clearly lower. A still lower one isn't ruled out. That near the valence-band top, and at so high a charge, (+2/+1) may not lie in the gap at all, given the error of the correction for the cell's size.", "The study in r²SCAN has these doubts, which the hybrid hasn't tested. With the Fermi level at the conduction-band bottom, Al on Si's site and a distant vacancy of Al together cost 2.1 eV less, so there this vacancy may turn into such a pair.", "In the study in r²SCAN, the last hole at a charge of +2 is bound hardly more deeply, if at all, than one that traps itself in the perfect crystal, which gains 1.09 eV with its self-interaction avoided. So it may belong or pass to the host, and that charge may not be stable. HSE06 often makes so wide a gap too narrow, by a few tenths of an eV or, in the widest, by over 2 eV, so levels may lie further from one edge or both than is given, and one just inside the true gap may be missed.", "The remaining notes are on the crystal's structure and ground state.", "Another structure of this formula, one from the Materials Project in space group C2, lies 36 meV per atom below the crystal."], "on_the_method": {"known_error": "This sort of defect wasn't checked systematically, but donors' levels deeper than 0.1 eV were 0.3 eV from measured ones on average, and anion vacancies' 0.5 eV."}}, "run_times": {"this_property": ["Our DFT code, r²SCAN single point (20 atoms, 45 k-points): 17 s on 4 vCPUs (Intel Xeon).", "Our DFT code, HSE06 single point with band energies (20 atoms, 30 k-points, bands at 1 k-point): 30 s on 16 vCPUs (AMD EPYC).", "Our DFT code, r²SCAN single point with band energies (20 atoms, 90 k-points, bands at 4 k-points): 17 s on 4 vCPUs (Intel Xeon).", "Our DFT code, r²SCAN DFPT Γ-point phonons, permittivity and Born charges with their ground state (20 atoms, 45 k-points, further k-points of its own for the field's response): 30 s on 16 vCPUs (AMD EPYC).", "pydefect, finite-size charge corrections, 64 runs: 1 to 4 s each on 4 vCPUs, summing to 2.4 min.", "Its runs, timed or not, include those on the perfect crystal, and the semilocal search for the defect's structures."]}}